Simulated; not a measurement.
{"formula": "Ag3NbSe4", "space_group": "P-43m", "property": "spin–orbit splittings at the band edges", "method": {"name": "r²SCAN with spin–orbit coupling", "program": "dft", "known_error": "In our tests on 11 semiconductors with no atom heavier than tellurium, r²SCAN's split-off energies were typically 5% under the measured ones (in Carrier and Wei, arXiv:cond-mat/0403409), while its gaps are usually too narrow, and its spin splittings have had only one test against measurement (Sakano et al., arXiv:1205.3005)."}, "notes": ["The bands, and so the gap, were made self-consistent with spin–orbit coupling, with no atom moved.", "The remaining notes are on the crystal's structure and ground state.", "r²SCAN+rVV10 puts Cu's and Ag's filled d levels too high, so such a compound's gap is typically 0.6 to 1.1 eV too narrow, and can close."], "values": {"r²SCAN_gap_without_the_coupling_eV": 1.59, "r²SCAN_gap_with_the_coupling_eV": 1.56, "valence_top_at": "R", "conduction_bottom_at": "X", "valence_split_off_energy_eV": 0.065, "valence_spin_splitting_meV": 0, "conduction_spin_splitting_meV": 0, "conduction_spin_splitting_coefficient_α_eV_Å": "under 0.05"}, "structure": {"cell": {"a": 6.126}, "sites": [["Ag", "3c", 0, 0.5, 0.5], ["Nb", "1b", 0.5, 0.5, 0.5], ["Se", "4e", 0.2658, 0.2658, 0.2658]], "relaxed_in": "r²SCAN+rVV10", "starting_structure": "a calculated one, made by putting other elements into a structure from the Materials Project or the Crystallography Open Database and relaxing it with the learned potential PET-OMat"}, "ground_state": {"method": "r²SCAN+rVV10", "program": "dft", "energy_above_hull_meV_per_atom": 23, "magnetic_order": "none"}, "notes_on_the_results": {"notes": ["Without the coupling, the valence edge at R is a threefold level. With it, the edge there is fourfold, counting spins, and a twofold level lies 65 meV lower, which is the split-off energy.", "Without the coupling, the conduction edge isn't a threefold level that lies clear of the other bands, so it gets no split-off energy.", "Spins at the valence edge: the band's two branches lie within 1 meV of each other. At R the level is fourfold, or nearly, so no one linear coefficient describes it.", "Spins at the conduction edge: the band's two branches lie within 1 meV of each other. Near X they have no splitting that is linear in k, or one with a coefficient under 0.05 eV Å. The fit gives about 0.032, which is too small to be resolved here."]}, "run_times": {"this_property": ["r²SCAN single point, 2 runs (8 atoms): 7 s (54 k-points) and 15 s (256 k-points) on 4 vCPUs (AMD EPYC).", "r²SCAN single point with band energies, 2 runs (8 atoms, 54 k-points): 10 s (bands at 13 k-points) and 14 s (bands at 19 k-points) on 4 vCPUs (AMD EPYC).", "r²SCAN+SOC single point with band energies (8 atoms, 54 k-points, with a search for the band edges over many further k-points): 27 s on 16 vCPUs (AMD EPYC).", "Together these used 10 vCPU-minutes."]}}